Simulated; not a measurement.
{"formula": "LiInMo3O8", "space_group": "P3m1", "property": "band gap under pressure", "method": {"name": "r²SCAN+U (U = 2.7 eV on Mo), from cells of slightly less and more volume with the shape and atoms relaxed, at 0 K", "program": "our DFT code", "known_error": "In our tests of r²SCAN on nine mostly stiff crystals without moments, the gap's dE/d ln V was on average 1.0 eV from the measured one and its dE/dP 7 meV per GPa, though a soft crystal's error per GPa can be many times that."}, "notes": ["The remaining notes are on the crystal's structure and ground state.", "In r²SCAN+U, our DFT code puts Mo₂O₃, of which our lists have no measured sample, 0.2 eV per Mo below a mixture of Mo and MoO₂, with the metal at its fitted energy. VASP, whose U acts on other orbitals, puts it 0.1 eV above. So the energy of a reaction in which trivalent Mo changes its valence is unsure by a few tenths of an eV per Mo, which can bear on the energy above the hull.", "A U works against bonds between atoms of Mo or W, and favours moments in their place. There are such bonds in this crystal, whose energy above the hull may therefore be much too high, unless the competing phases have them too.", "In our tests on oxides, the gap in r²SCAN with a U missed measured ones by 0.5 eV on average, and was about as often too wide as too narrow."], "caution": "Some of these results are doubtful; see the notes after them.", "structure": {"cell": {"a": 5.746, "c": 5.012}, "sites": [["Li", "1a", 0, 0, 0], ["In", "1b", "1/3", "2/3", 0.0326], ["Mo", "3d", 0.8131, 0.1869, 0.5546], ["O", "1a", 0, 0, 0.3607], ["O", "1c", "2/3", "1/3", 0.8363], ["O", "3d", 0.1585, 0.8415, 0.7795], ["O", "3d", 0.5004, 0.4996, 0.3175]], "relaxed_in": "r²SCAN+U (U = 2.7 eV on Mo)", "starting_structure": "a calculated one from the Materials Project"}, "values": {"gap_slope_with_pressure_meV_per_GPa": 1.2, "gap_slope_with_log_volume_eV": -0.21, "least_direct_gap_slope_with_log_volume_eV": -0.26, "hydrostatic_bulk_modulus_GPa": 186}, "ground_state": {"method": "r²SCAN+U", "program": "our DFT code", "energy_above_hull_meV_per_atom": 72, "band_gap_eV": 2.22, "magnetic_order": "none"}, "notes_on_the_results": {"notes": ["With 2% less and more volume (steps of 0.02 in ln V), and the shape and atoms relaxed, the pressure changes by +3.91 and −3.54 GPa, which is a bulk modulus of 186 GPa. Each 1% of volume changes a by 0.25% and c by 0.50%.", "The r²SCAN+U gap changes by +4 meV when squeezed and by −4 meV when stretched, so dE/d ln V is −0.21 eV and dE/dP is 1.2 meV per GPa.", "The least direct gap changes by +5 meV when squeezed and by −5 meV when stretched, so its dE/d ln V is −0.26 eV and its dE/dP is 1.4 meV per GPa.", "A slope of under 1 eV in the volume is within the method's error, so even its sign is unsure."]}, "run_times": {"this_property": ["Our DFT code, r²SCAN+U relaxation in a fixed cell, 5 runs (13 atoms, 384 k-points): from 11 s (4 steps) to 22 s (6 steps) on 16 vCPUs (AMD EPYC), summing to 79 s.", "Our DFT code, r²SCAN+U single point with band energies, 3 runs (13 atoms, 384 k-points, bands at 51 k-points): 19 s each on 4 vCPUs (AMD EPYC), summing to 57 s.", "Together these used 25 vCPU-minutes."]}}